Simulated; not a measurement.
{"formula": "CsRbPdCl4", "space_group": "Pmmm", "property": "relaxed structure and formation energy", "method": {"name": "r²SCAN+rVV10", "program": "dft"}, "notes": ["A learned potential took the relaxation's first steps, and DFT finished it. No distortion of lower symmetry was looked for, except any that an order of spins or orbitals brings, so the crystal may be unstable against one.", "The hull is built from a list of measured and predicted phases of these elements, in the same method. Most of those were relaxed by a learned potential and then loosely by DFT, which in a few left the potential's cell as it was.", "In our tests the cohesive energies of 22 transition metals missed by 0.4 eV per atom on average, and a compound carries its elements' errors in proportion.", "The formation energy is relative to bcc Cs, bcc Rb, fcc Pd (ferromagnetic in r²SCAN+rVV10, unlike the real metal; the moments lower that metal by about 10 meV per Pd atom) and Cl₂ molecules.", "Our list of phases has no other structure of this formula, so none was compared.", "In our tests on compounds of Rh, Ir, Pd, Pt or Au with oxygen or a halogen, the gap in r²SCAN+rVV10 was typically 30 to 50% narrower than HSE06's, which may itself be too wide."], "values": {"formation_energy_eV_per_atom": -1.677, "energy_above_hull_meV_per_atom": 9, "cohesive_energy_eV_per_atom": 3.29, "band_gap_eV": 1.9, "gap_is_direct": true, "least_direct_gap_eV": 1.9, "density_g_per_cm3": 3.29, "volume_Å3_per_atom": 33.69, "magnetic_order": "none", "dimensions_of_bonding": 3, "is_polar": false, "nearest_neighbours_Å": {"Pd–Cl": 2.32, "Rb–Cl": 3.34, "Cs–Cl": 3.48}, "neighbours": {"Cs": "8 Cl at 3.48 Å [distorted CsCl₈ cube]", "Rb": "8 Cl at 3.34 Å [distorted RbCl₈ cube]", "Pd": "4 Cl at 2.32 Å [PdCl₄ square]", "Cl": "1 Pd at 2.32 Å, 2 Rb at 3.34 Å and 2 Cs at 3.48 Å"}, "lowest_mixture_of_other_formulas": [{"formula": "CsRb2PdCl5", "space_group": "P4/mbm", "share_of_atoms": 0.643, "formation_energy_eV_per_atom": -1.822, "structure_is_by_analogy": true}, {"formula": "CsPdCl3", "space_group": "Pm-3m", "share_of_atoms": 0.357, "formation_energy_eV_per_atom": -1.44, "structure_is_from": "the Materials Project"}], "energy_above_that_mixture_meV_per_atom": 9}, "structure": {"cell": {"a": 4.397, "b": 7.119, "c": 7.533}, "sites": [["Cs", "1a", 0, 0, 0], ["Rb", "1g", 0, 0.5, 0.5], ["Pd", "1d", 0.5, 0, 0.5], ["Cl", "4v", 0.5, 0.2318, 0.2836]], "relaxed_in": "r²SCAN+rVV10", "before_relaxation": {"source": "a calculated one from the Open Quantum Materials Database", "space_group": "Pmmm", "cell": {"a": 4.44, "b": 7.212, "c": 7.55}, "sites": [["Cs", "1a", 0, 0, 0], ["Rb", "1g", 0, 0.5, 0.5], ["Pd", "1d", 0.5, 0, 0.5], ["Cl", "4v", 0.5, 0.2309, 0.2827]]}}, "notes_on_the_results": {"notes": ["The relaxed crystal is itself among the listed phases, one from OQMD.", "No moments survive from a start with parallel spins.", "The band gap is direct, at the zone-boundary point k = (0, 0.5, 0.5). Here k is in the reciprocal axes of the conventional cell."], "on_the_method": {"known_error": "On compounds with a large volume per atom in our tests, it missed measured formation enthalpies by 0.06 eV per atom and volumes by 1.7% on average. Its competing phases and elements may have used any of our builds. Put on one zero, their energies agreed within 0.13 meV per atom in nine of ten, but about one magnetic run in fifty ended in another state."}}, "run_times": {"relaxation_and_ground_state": ["The learned potential PET-MAD, first guess at the structure, which DFT may not use (7 atoms): 20 s on 4 vCPUs (AMD EPYC).", "r²SCAN+rVV10 single point, 2 runs (7 atoms): 13 s (54 k-points, spin-polarised) and 13 s (168 k-points) on 4 vCPUs (Intel Xeon).", "r²SCAN+rVV10 relaxation (7 atoms, 54 k-points, 6 steps): 13 s on 4 vCPUs (Intel Xeon).", "r²SCAN+rVV10 single point with band energies, 2 runs (7 atoms, 54 k-points): 7 s (bands at 4 k-points) and 11 s (bands at 70 k-points) on 4 vCPUs (Intel Xeon).", "Together these used 5.1 vCPU-minutes."]}}